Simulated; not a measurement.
{"formula": "NaNbOBr4", "space_group": "C2", "property": "one free layer's structure and bands, and the energy to peel it off the crystal", "method": {"name": "r²SCAN+rVV10, with HSE06 for the gap that is marked so", "program": "dft", "known_error": "In our tests its exfoliation energies lay within the wide scatter of measurements for three crystals and 35% under the one measurement for a fourth, the gaps of 11 monolayers were on average a fifth narrower than tunnelling spectra give on a substrate (which itself narrows them), and the ionisation energies of three dichalcogenides were within 0.15 eV of the usual values on a substrate, so that with the narrow gaps their affinities came out 0.4 to 0.6 eV too large, while wide-gap BN's ionisation energy was 1.5 eV too small. Those tests were all without HSE06."}, "notes": ["X lies along the layer's a, and Y along its b.", "The layer's values leave out spin–orbit coupling.", "The shortest contact between the crystal's layers is Br–Br.", "The layer was relaxed with about 14 Å of vacuum between its images, keeping its symmetry, and wasn't tested for distortions or unstable vibrations. Its cell is converged to about 0.3% by its stress, with any steps made between relaxations in fixed cells.", "The space group and the ground state are the bulk crystal's, as are the sizes of the errors in the later notes, though their warnings about the method hold for the layer too.", "The remaining notes are on the crystal's structure and ground state.", "The gap of a halide in r²SCAN+rVV10 is typically 25 to 35% too narrow, by our tests."], "caution": "Some of these results are doubtful; see the notes after them.", "structure": {"free_layer": {"layer_group_in_its_standard_setting": "p211", "cell": {"a": 3.939, "b": 7.213, "gamma": 90.0}, "columns": ["element", "x", "y", "height_Å"], "atoms": [["Na", 0.2239, 0.0, 0.0], ["Nb", 0.7778, 0.5, 0.0], ["O", 0.2272, 0.5, 0.0], ["Br", 0.7126, 0.7189, -1.957], ["Br", 0.7207, 0.2206, -1.599], ["Br", 0.7207, 0.7794, 1.599], ["Br", 0.7126, 0.2811, 1.957]], "relaxed_in": "r²SCAN+rVV10"}, "bulk_crystal": {"cell": {"a": 13.298, "b": 3.926, "c": 7.221, "beta": 106.86}, "sites": [["Na", "2a", 0, 0, 0], ["Nb", "2b", 0, 0.4455, 0.5], ["O", "2b", 0, 0.9939, 0.5], ["Br", "4c", 0.1362, 0.5049, 0.3142], ["Br", "4c", 0.1437, 0.5073, 0.8199]], "relaxed_in": "r²SCAN+rVV10", "starting_structure": "a calculated one from the Open Quantum Materials Database"}}, "values": {"exfoliation_energy_meV_per_Å2": 13.6, "exfoliation_energy_meV_per_atom": 55, "layer_band_gap_eV": 1.97, "layer_gap_is_direct": null, "layer_least_direct_gap_eV": 2.0, "layer_least_direct_gap_at": "Γ", "layer_band_gap_hse06_eV": 2.67, "layer_ionisation_energy_eV": 7.39, "layer_electron_affinity_eV": 5.43, "layer_magnetic_order": "none", "layer_thickness_between_outermost_nuclei_Å": 3.91, "layer_strain_when_freed_percent": {"least": -0.1, "greatest": 0.3}, "layer_spacing_in_the_crystal_Å": 6.36, "shortest_contact_between_layers_Å": 3.79}, "ground_state": {"method": "r²SCAN+rVV10", "program": "dft", "energy_above_hull_meV_per_atom": 23, "magnetic_order": "none"}, "notes_on_the_results": {"notes": ["The layer's gap comes out indirect, with its valence top at X and its conduction bottom at Γ, but by under 0.1 eV, too little for the method to settle.", "In HSE06, by the DFT code, at the same positions and without spin–orbit coupling, the layer's gap is 2.67 eV, direct or nearly so. The crystal's gap in HSE06 is 2.56 eV."]}, "run_times": {"this_property": ["r²SCAN+rVV10 single point, 7 runs (7 atoms): from 17 s (24 k-points, cell with vacuum) to 26 s (120 k-points) on 4 vCPUs (Intel Xeon), summing to 2.7 min.", "r²SCAN+rVV10 relaxation in a fixed cell, 4 runs (7 atoms, 24 k-points, cell with vacuum): from 8 s (6 steps) to 12 s (5 steps) on 16 vCPUs, summing to 38 s.", "r²SCAN+rVV10 single point with band energies, 2 runs (7 atoms, 24 k-points, cell with vacuum): 15 s (bands at 40 k-points) and 16 s (bands at 53 k-points) on 16 vCPUs (Intel Xeon).", "r²SCAN+rVV10 single point with band energies (7 atoms, 24 k-points, bands at 20 k-points, cell with vacuum): 30 s on 4 vCPUs (Intel Xeon).", "HSE06 single point with band energies, 2 runs (7 atoms): 20 s (72 k-points, bands at 3 k-points) and 23 s (18 k-points, bands at 4 k-points, cell with vacuum) on 16 vCPUs (Intel Xeon).", "Together these used 43 vCPU-minutes."]}}